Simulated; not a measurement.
{"formula": "Hf6AgAs2", "space_group": "P-62m", "property": "electric field gradients and quadrupole couplings", "method": {"name": "r²SCAN", "program": "dft", "known_error": "In our tests on 74 crystals, 83 quadrupole couplings of various elements lay typically 10% from the measured ones, and within 25% four times in five, though small ones can be far off."}, "notes": ["The gradients are for atoms at rest. Vzz is the tensor's principal value of largest size. A coupling is the size of eQVzz/h, for the isotope's tabulated quadrupole moment Q (Stone, IAEA, INDC(NDS)-0833, 2021). A site's number counts its element's sites in the structure's order.", "Spin–orbit coupling is left out, which can move the gradients at and beside Hf. In our tests it moved some heavy elements' by next to nothing, and Bi's in Bi₂Se₃ by over half."], "caution": "Some of these results are doubtful; see the notes after them.", "structure": {"cell": {"a": 7.465, "c": 3.668}, "sites": [["Hf", "3f", 0.4109, 0, 0], ["Hf", "3g", 0.7371, 0, 0.5], ["Ag", "1a", 0, 0, 0], ["As", "2d", "1/3", "2/3", 0.5]], "relaxed_in": "r²SCAN", "starting_structure": "a guess, made by putting other elements into a known structure and scaling its cell"}, "values": {"sites": {"Hf1": {"Vzz_1e21_V_per_m2": -21.1, "asymmetry": 0.47, "isotope": "177Hf", "quadrupole_coupling_size_MHz": 1723, "highest_NQR_line_MHz": 361}, "Hf2": {"Vzz_1e21_V_per_m2": -9.44, "asymmetry": 0.93, "isotope": "177Hf", "quadrupole_coupling_size_MHz": 769, "highest_NQR_line_MHz": 150}, "Ag": {"Vzz_1e21_V_per_m2": 5.41, "asymmetry": 0.0}, "As": {"Vzz_1e21_V_per_m2": 0.23, "asymmetry": 0.0, "Vzz_axis": "along c", "isotope": "75As", "quadrupole_coupling_size_MHz": 1.74, "highest_NQR_line_MHz": 0.869}}}, "ground_state": {"method": "r²SCAN", "program": "dft", "energy_above_hull_meV_per_atom": 134, "magnetic_order": "none"}, "notes_on_the_results": {"notes": ["By Löwdin's projections, As's p orbital along the axis of Vzz holds 1.26 electrons, and the two across it 1.27 each on average. These counts move charge from anions to cations, so they compare only between sites with like neighbours, and to about 0.03 electron. In our tests an imbalance of under 0.2 electron followed the gradient poorly.", "At Hf1, Hf2 and Ag, a coarser mesh of k-points may change the gradient by up to a quarter, or by 0.04 × 10²¹ V/m² where it is small.", "Where the asymmetry is near 1, Vzz's sign and axis say little."]}, "run_times": {"this_property": ["r²SCAN single point with electric field gradients (9 atoms, 2,662 k-points): 45 s on 16 vCPUs (Intel Xeon).", "r²SCAN single point with electric field gradients (9 atoms, 1,377 k-points): 2.1 min on 4 vCPUs (Intel Xeon).", "r²SCAN single point (9 atoms, 686 k-points): 1.9 min on 4 vCPUs (Intel Xeon).", "Together these used 28 vCPU-minutes."]}}